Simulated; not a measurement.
{"formula": "CsCu2Cl3", "space_group": "Cmcm", "property": "dielectric response", "method": {"name": "r²SCAN perturbation theory for the field, and r²SCAN+rVV10 finite displacements for the vibrations, at 0 K", "program": "dft"}, "notes": ["Our six compounds of Cu had electronic permittivities 15 to 38% too high.", "The indices and the reflectance, at normal incidence, hold well below the gap and above the vibrations, and the polarisability is by Clausius and Mossotti's relation. A single permittivity is a mean over directions, and the single index and the reflectance follow from the mean electronic permittivity. The principal indices are listed lowest first, and the birefringence is their spread.", "Tensors have x along a and y in the plane of a and b, and a Born tensor is that of the atom at its site's listed position, with a row for each direction of the field. An element's sites are numbered in the structure's order.", "The listed frequencies are harmonic, at Γ and transverse, with each degenerate set given once, and a negative one is imaginary. Stability away from Γ wasn't calculated.", "The remaining notes are on the crystal's structure and ground state.", "A real form can lie above another if it is made at high pressure or temperature. DFT can also misrank two forms, as r²SCAN puts rutile above anatase, and hcp Co above bcc.", "r²SCAN binds monovalent Cu in halides too weakly against divalent Cu and the metal, by 0.3 to 0.5 eV for each Cu atom in our tests against measurement. So it makes the real CuCl, CuBr and CuI unstable, and halides with less Cu too stable.", "r²SCAN+rVV10 puts Cu's and Ag's filled d levels too high, so such a compound's gap is typically 1 to 2 eV too narrow, and can close."], "caution": "The crystal's structure or ground state is in some doubt; see the notes after the results.", "values": {"static_permittivity": null, "electronic_permittivity": 3.3, "ionic_permittivity": null, "refractive_index": 1.82, "principal_refractive_indices": [1.764, 1.813, 1.875], "birefringence": 0.112, "reflectance_below_the_gap": 0.084, "electronic_polarisability_Å3_per_formula_unit": 15.4, "static_permittivity_tensor": null, "electronic_permittivity_tensor": [[3.29, 0, 0], [0, 3.11, 0], [0, 0, 3.52]], "born_charges_e": [{"site": "Cs", "mean": 1.41, "tensor": [[1.49, 0, 0], [0, 1.35, 0], [0, 0, 1.4]]}, {"site": "Cu", "mean": 0.85, "tensor": [[0.91, 0, 0], [0, 0.7, -0.07], [0, -0.01, 0.95]]}, {"site": "Cl1", "mean": -1.09, "tensor": [[-1.17, 0, 0], [0, -0.91, 0], [0, 0, -1.19]]}, {"site": "Cl2", "mean": -1.01, "tensor": [[-1.07, -0.27, 0], [-0.19, -0.91, 0], [0, 0, -1.06]]}], "infrared_active_frequencies_cm-1": [-32, 47, 55, 67, 83, 91, 92, 101, 158, 181, 207, 265, 284], "permittivity_that_each_adds": null, "other_optical_frequencies_cm-1": [12, 21, 31, 36, 51, 58, 61, 65, 72, 75, 82, 101, 176, 181, 197, 204, 206, 215, 263, 282], "highest_polar_longitudinal_frequency_cm-1": 290}, "structure": {"cell": {"a": 9.677, "b": 11.539, "c": 5.308}, "sites": [["Cs", "4c", 0, 0.1798, 0.25], ["Cu", "8e", 0.3352, 0, 0], ["Cl", "4c", 0, 0.6112, 0.25], ["Cl", "8g", 0.2177, 0.8745, 0.25]], "relaxed_in": "r²SCAN+rVV10", "starting_structure": "a measured one from the Crystallography Open Database"}, "ground_state": {"method": "r²SCAN+rVV10", "program": "dft", "energy_above_hull_meV_per_atom": 32, "magnetic_order": "none"}, "notes_on_the_results": {"notes": ["The static permittivity is too unsure to count as a result. A vibration at Γ is imaginary, at 32i cm⁻¹, so in r²SCAN+rVV10 the crystal would distort, unless zero-point motion or heat holds it. The ions' response holds only at a minimum. Moving the atoms along the vibration at 32i cm⁻¹ would lower the space group to Cmc2_1. From the electrons and the real vibrations alone, the static permittivity would be 7.35 along a, 6.48 along b and 6.55 along c, with a mean of 6.79. That leaves out a polar vibration that came out imaginary or at zero, so a real crystal's value may be far higher for a field along that vibration's dipole.", "The lowest optical vibration's kinetic energy is 83% Cu and 11% Cl, and the highest one's 70% Cl and 30% Cu.", "The structure's symmetry forbids piezoelectricity.", "The remaining notes are on the crystal's structure and ground state.", "Its volume ends 6% smaller than in the measured structure from which it began, which is beyond the usual error.", "The crystal lies 32 meV per atom above another structure of this formula, one built by analogy with a form of CsCu₂BrCl₂, in space group P-1."], "on_the_method": {"known_error": "In our tests against measurements, in r²SCAN, electronic permittivities under 5, in transition metals' compounds, were typically 10% off (4 crystals)."}}, "run_times": {"this_property": ["r²SCAN+rVV10 finite-difference Γ-point phonons with their ground state (12 atoms, 54 k-points): 38 s on 16 vCPUs (AMD EPYC).", "r²SCAN DFPT permittivity and Born charges with their ground state (12 atoms, 54 k-points, further k-points of its own for the field's response): 14 s on 16 vCPUs (AMD EPYC).", "Together these used 14 vCPU-minutes."]}}